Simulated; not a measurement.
{"formula": "C2H8Hg3NSb3Se8", "space_group": "Aem2", "property": "spin–orbit splittings at the band edges", "method": {"name": "r²SCAN with spin–orbit coupling", "program": "dft", "known_error": "In our tests on 11 semiconductors with no atom heavier than tellurium, r²SCAN's split-off energies were typically 5% under the measured ones (in Carrier and Wei, arXiv:cond-mat/0403409), while its gaps are usually too narrow, and its spin splittings have had only one test against measurement (Sakano et al., arXiv:1205.3005)."}, "notes": ["The bands, and so the gap, were made self-consistent with spin–orbit coupling, with no atom moved.", "Coordinates of k are in the reciprocal axes of the conventional cell.", "The remaining notes are on the crystal's structure and ground state.", "The gap in r²SCAN+rVV10 is typically 20 to 30% too narrow, by our tests."], "structure": {"cell": {"a": 11.436, "b": 15.509, "c": 11.39}, "sites": [["N", "4c", 0.3723, 0.25, 0.0087], ["H", "4c", 0.2315, 0.25, 0.1284], ["H", "4c", 0.473, 0.25, 0.4097], ["H", "8d", 0.342, 0.1974, 0.9618], ["H", "8d", 0.3586, 0.1923, 0.1748], ["H", "8d", 0.4659, 0.1921, 0.5454], ["Hg", "4a", 0, 0, 0.3769], ["Hg", "8d", 0.1805, 0.1235, 0.6267], ["Sb", "4c", 0.0161, 0.25, 0.881], ["Sb", "8d", 0.3353, 0.0191, 0.3525], ["C", "4c", 0.3267, 0.25, 0.1306], ["C", "4c", 0.498, 0.25, 0.5019], ["Se", "4b", 0.5, 0, 0.0066], ["Se", "4c", 0.1953, 0.25, 0.4623], ["Se", "8d", 0.0317, 0.1324, 0.2278], ["Se", "8d", 0.1852, 0.0305, 0.011], ["Se", "8d", 0.3649, 0.1298, 0.7626]], "relaxed_in": "r²SCAN+rVV10", "starting_structure": "a calculated one from the Materials Cloud three-dimensional crystals database, as copied in the data set Massive Atomic Diversity"}, "values": {"r²SCAN_gap_without_the_coupling_eV": 2.0, "r²SCAN_gap_with_the_coupling_eV": 1.93, "valence_top_at": "near k = (0.33, 0.42, 0)", "conduction_bottom_at": "near k = (0.5, 0.54, 0)", "valence_spin_splitting_meV": 83, "conduction_spin_splitting_meV": 6}, "ground_state": {"method": "r²SCAN+rVV10", "program": "dft", "energy_above_hull_meV_per_atom": 26, "magnetic_order": "none"}, "notes_on_the_results": {"notes": ["Without the coupling, neither edge is a threefold level that lies clear of the other bands, so no split-off energy is given.", "Spins at the valence edge: the band's two branches lie 83 meV apart. The edge lies 0.192 Å⁻¹ from the zone-boundary point k = (0.5, 0, 0), where time reversal makes them meet, and 96 meV higher than the band there. That is more than the splitting, so the edge has been moved by something else, and no linear coefficient describes it. Close to that point the band's branches part by 2αk, with α of 0.60 eV Å along [0 1 0], 0.10 along [1 0 0], and next to nothing at right angles to both, which doesn't count as the edge's.", "Spins at the conduction edge: the band's two branches lie 5.9 meV apart. The edge lies 0.186 Å⁻¹ from the zone-boundary point k = (0.5, 1, 0), where time reversal makes them meet, and 176 meV lower than the band there. That is more than the splitting, so the edge has been moved by something else, and no linear coefficient describes it. Close to that point the band's branches part by 2αk, with α of 0.32 eV Å along [0 1 0], 0.27 along [1 0 0], and next to nothing at right angles to both, which doesn't count as the edge's."]}, "run_times": {"this_property": ["r²SCAN single point (50 atoms, 8 k-points): 56 s on 4 vCPUs (Intel Xeon).", "r²SCAN single point (50 atoms, 48 k-points): 89 s on 16 vCPUs (Intel Xeon).", "r²SCAN single point with band energies, 3 runs (50 atoms, 8 k-points): from 53 s (bands at 15 k-points) to 1.8 min (bands at 37 k-points) on 16 vCPUs (Intel Xeon), summing to 4.0 min.", "r²SCAN+SOC single point with band energies (50 atoms, 8 k-points, with a search for the band edges over many further k-points): 15 min on 16 vCPUs (Intel Xeon).", "Together these used 5.6 vCPU-hours."]}}